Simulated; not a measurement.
{"formula": "Ti2VGaC", "space_group": "P4/mmm", "property": "relaxed structure and formation energy", "method": {"name": "r²SCAN", "program": "dft", "known_error": "On magnetic metals in our tests, it missed measured formation enthalpies by 0.08 eV per atom and volumes by 2% on average. Its competing phases and elements may have used any of our builds. Put on one zero, their energies agreed within 0.13 meV per atom in nine of ten, but about one magnetic run in fifty ended in another state."}, "notes": ["A learned potential took the relaxation's first steps, and DFT finished it. No distortion of lower symmetry was looked for, except any that an order of spins or orbitals brings, so the crystal may be unstable against one.", "The hull is built from a list of measured and predicted phases of these elements, in the same method. Most of those were relaxed by a learned potential and then loosely by DFT, which in a few left the potential's cell as it was.", "In our tests the cohesive energies of 22 transition metals missed by 0.4 eV per atom on average, and a compound carries its elements' errors in proportion.", "The formation energy is relative to ω-Ti (lower in r²SCAN than its usual form), bcc V, α-Ga and graphite.", "Our list of phases has no other structure of this formula, so none was compared.", "r²SCAN can give a metal moments that are too large, or that the real one lacks, and can choose the wrong order."], "caution": "Some of these results are doubtful; see the notes after them.", "values": {"formation_energy_eV_per_atom": -0.627, "energy_above_hull_meV_per_atom": 70, "cohesive_energy_eV_per_atom": 5.53, "band_gap_eV": 0.0, "states_at_fermi_level_per_eV_per_atom": 0.26, "unenhanced_sommerfeld_coefficient_mJ_per_K2_per_mol_of_atoms": 0.62, "density_g_per_cm3": 5.52, "volume_Å3_per_atom": 13.75, "magnetic_order": "antiferromagnetic", "kind_of_order_is_decided_in_this_method": true, "net_moment_μB_per_formula_unit": 0.0, "dimensions_of_bonding": 3, "is_polar": false, "nearest_neighbours_Å": {"V–C": 1.98, "Ti–C": 2.08, "Ti–Ga": 2.87}, "neighbours": {"Ti": "2 C at 2.08 Å (180° apart), 4 V at 2.87 Å, 4 Ga at 2.87 Å and 4 Ti at 2.95 Å", "V": "2 C at 1.98 Å (180° apart), 8 Ti at 2.87 Å and 4 Ga at 2.95 Å", "Ga": "8 Ti at 2.87 Å and 4 V at 2.95 Å [cuboctahedron]", "C": "2 V at 1.98 Å and 4 Ti at 2.08 Å [CV₂Ti₄ octahedron]"}, "shortest_distances_of_other_pairs_Å": {"V–V": 3.96, "Ga–Ga": 3.96}, "lowest_mixture_of_other_formulas": [{"formula": "Ti3GaC2", "space_group": "P6_3/mmc", "share_of_atoms": 0.4, "formation_energy_eV_per_atom": -0.925, "structure_is_by_analogy": true}, {"formula": "Ti3GaC", "space_group": "Cmcm", "share_of_atoms": 0.333, "formation_energy_eV_per_atom": -0.757, "structure_is_from": "OQMD"}, {"formula": "V3Ga", "space_group": "Fm-3m", "share_of_atoms": 0.267, "formation_energy_eV_per_atom": -0.278, "structure_is_from": "our own calculations"}], "energy_above_that_mixture_meV_per_atom": 70}, "structure": {"cell": {"a": 4.165, "c": 3.963}, "sites": [["Ti", "2e", 0, 0.5, 0.5], ["V", "1a", 0, 0, 0], ["Ga", "1c", 0.5, 0.5, 0], ["C", "1b", 0, 0, 0.5]], "relaxed_in": "r²SCAN", "before_relaxation": {"source": "a calculated one from the Alexandria database", "space_group": "P4/mmm", "cell": {"a": 4.198, "c": 3.921}, "sites": [["Ti", "2e", 0, 0.5, 0.5], ["V", "1a", 0, 0, 0], ["Ga", "1c", 0.5, 0.5, 0], ["C", "1b", 0, 0, 0.5]]}}, "notes_on_the_results": {"notes": ["The states at the Fermi level are averaged over about 0.1 eV. Its bands overlap so little that this average may be what gives it most of them, so they and the Sommerfeld coefficient are only rough.", "It has no gap, as the valence and conduction bands overlap, by at least 0.14 eV."]}, "run_times": {"relaxation_and_ground_state": ["The learned potential PET-OMat, first guess at the structure, which DFT may not use (5 atoms): 11 s on 4 vCPUs (AMD EPYC).", "r²SCAN single point, 10 runs: from 7 s (5 atoms, 432 k-points, light settings) to 46 s (10 atoms, 648 k-points, spin-polarised) on 4 vCPUs (Intel Xeon), summing to 3.3 min.", "r²SCAN relaxation (5 atoms, 588 k-points, spin-polarised, 5 steps): 32 s on 4 vCPUs (Intel Xeon).", "r²SCAN relaxation, 2 runs (10 atoms, spin-polarised, 5 steps): 8 s (294 k-points) and 8 s (7×7×7 k-mesh) on 16 vCPUs (AMD EPYC).", "r²SCAN single point with band energies, 4 runs (10 atoms, 648 k-points, spin-polarised): from 6 s (bands at 10 k-points) to 22 s (bands at 37 k-points) on 16 vCPUs, summing to 70 s.", "Together these used 39 vCPU-minutes."]}}